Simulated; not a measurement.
{"formula": "Pb3Bi(PO4)3", "space_group": "Cc", "property": "relaxed structure and ground state", "method": {"name": "LDA", "program": "dft", "in_general": "The crystal is relaxed with density functional theory in a plane-wave PAW code, using LDA, the local density approximation, with spin. DFT starts from a learned potential's guess (PET-MAD or PET-OMat) where that lies near the starting structure, and from the starting structure too where the guess goes far. A few collinear magnetic orders are tried wherever a moment survives, and the relaxation keeps the starting symmetry unless such an order lowers it. All this is at 0 K, for perfectly ordered crystals, without zero-point energy, spin–orbit coupling, a Hubbard U or long-range dispersion forces.", "caveats": ["Spin–orbit coupling, which is left out, may narrow this gap. In our tests on 266 insulators with bismuth, pooled over methods from PBE and r²SCAN to hybrids and G₀W₀, it took 0.45 eV off the gap in the median, and up to 1.7.", "Its PAW files were made for PBE, and in tests two programs' LDA formation energies typically differed by 0.01 eV per atom, and by 0.02 in oxides.", "The real crystal is cubic, with Pb and Bi mixed on one site. This is an ordered model of it."]}, "values": {"volume_Å3_per_atom": 14.15, "density_g_per_cm3": 6.89, "formation_energy_eV_per_atom": -2.188, "band_gap_eV": 3.77, "least_direct_gap_eV": 3.8, "magnetic_order": "none"}, "structure": {"cell": {"a": 10.255, "b": 14.479, "c": 8.872, "beta": 125.25}, "sites": [["Pb", "4a", 0, 0.0044, 0], ["Pb", "4a", 0.0771, 0.4313, 0.8625], ["Pb", "4a", 0.1108, 0.2525, 0.2133], ["Bi", "4a", 0.3277, 0.1713, 0.8578], ["P", "4a", 0.2499, 0.3704, 0.6111], ["P", "4a", 0.3119, 0.062, 0.4852], ["P", "4a", 0.4434, 0.31, 0.2288], ["O", "4a", 0.0455, 0.1237, 0.6993], ["O", "4a", 0.0768, 0.3451, 0.4475], ["O", "4a", 0.1528, 0.0773, 0.2986], ["O", "4a", 0.2554, 0.4027, 0.7789], ["O", "4a", 0.2647, 0.3322, 0.0976], ["O", "4a", 0.286, 0.0733, 0.6403], ["O", "4a", 0.3058, 0.4478, 0.5433], ["O", "4a", 0.3526, 0.2823, 0.6619], ["O", "4a", 0.3726, 0.0385, 0.004], ["O", "4a", 0.44, 0.1281, 0.5127], ["O", "4a", 0.4708, 0.2106, 0.1883], ["O", "4a", 0.4958, 0.3202, 0.4287]], "relaxed_in": "LDA", "starting_structure": "a calculated one from the Materials Project", "before_relaxation": {"space_group": "Cc", "cell": {"a": 10.587, "b": 14.959, "c": 9.133, "beta": 125.32}, "sites": [["Pb", "4a", 0, 0.0028, 0], ["Pb", "4a", 0.0849, 0.427, 0.8633], ["Pb", "4a", 0.1113, 0.2498, 0.2033], ["Bi", "4a", 0.339, 0.1659, 0.8565], ["P", "4a", 0.2539, 0.3718, 0.611], ["P", "4a", 0.3186, 0.0629, 0.4808], ["P", "4a", 0.4476, 0.31, 0.2259], ["O", "4a", 0.0512, 0.1249, 0.7032], ["O", "4a", 0.0855, 0.3457, 0.4472], ["O", "4a", 0.168, 0.0782, 0.293], ["O", "4a", 0.2547, 0.4061, 0.771], ["O", "4a", 0.2728, 0.3321, 0.095], ["O", "4a", 0.2838, 0.076, 0.6251], ["O", "4a", 0.3099, 0.4476, 0.5456], ["O", "4a", 0.3568, 0.2863, 0.668], ["O", "4a", 0.3775, 0.0361, 0.0036], ["O", "4a", 0.448, 0.1262, 0.515], ["O", "4a", 0.4724, 0.2127, 0.1838], ["O", "4a", 0.4931, 0.3193, 0.42]]}}, "notes_on_the_results": {"notes": ["Relaxed Pb₃Bi(PO₄)₃: space group Cc, 38 atoms in the primitive cell, 14.15 Å³ per atom, 6.89 g/cm³", "Neighbours: Pb1, Pb2 and Pb3 have 6 O at 2.33 to 2.68 Å [more O from 3.21 Å]. Bi has 6 O at 2.21 to 2.49 Å. P1, P2 and P3 have 4 O at 1.53 to 1.56 Å. O1, O6, O8 and O11 have 1 P at 1.55 Å, 1 Pb at 2.42 to 2.68 Å and 1 Bi at 2.23 to 2.49 Å. O2 and O9 have 1 P at 1.55 to 1.56 Å, 1 Bi at 2.21 Å (P–O–Bi 145°) and 1 Pb at 2.65 to 2.66 Å. O3, O4, O5, O7, O10 and O12 have 1 P at 1.53 Å and 2 Pb at 2.33 to 2.61 Å. The shortest Pb–Pb distance is 3.91 Å and Pb–Bi 3.94 Å.", "Formation energy: −2.188 eV per atom, from fcc Pb (space group Fm-3m), rhombohedral Bi (space group R-3m), black P (space group Cmce; measured enthalpies usually start from red P or else from white P, which lies higher) and O₂ molecules.", "Magnetism: no moments survive from a start with parallel spins.", "Band gap (LDA): 3.77 eV, indirect, from the zone-boundary point k = (1, 0, −0.5) to a point near k = (0.08, 1, −0.39). At their nearest, the two edges' k-points lie 0.14 Å⁻¹ apart. The least direct gap is 3.80 eV, at a point near k = (0.92, 0, −0.53). Spin–orbit coupling, which is left out, may narrow this gap. In our tests on 266 insulators with bismuth, pooled over methods from PBE and r²SCAN to hybrids and G₀W₀, it took 0.45 eV off the gap in the median, and up to 1.7. Here k is in the reciprocal axes of the conventional cell."]}, "run_times": {"this_calculation": ["The learned potential PET-MAD, first guess at the structure, which DFT may not use (38 atoms): 12 s on 4 vCPUs (Intel Xeon).", "LDA single point, 2 runs (38 atoms): 34 s (72 k-points) and 38 s (3×3×3 k-mesh, spin-polarised) on 16 vCPUs (Intel Xeon).", "LDA relaxation (38 atoms, 3×3×3 k-mesh, 7 steps): 16 s on 16 vCPUs (AMD EPYC).", "LDA single point with band energies, 3 runs (38 atoms, 3×3×3 k-mesh): from 29 s (bands at 49 k-points) to 31 s (bands at 15 k-points) on 16 vCPUs, summing to 90 s.", "Together these used 48 vCPU-minutes."]}}